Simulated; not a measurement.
{"formula": "Mg6AlSn", "space_group": "P4/mmm", "property": "electric field gradients and quadrupole couplings", "method": {"name": "r²SCAN", "program": "dft", "known_error": "In our tests on 74 crystals, 83 quadrupole couplings of various elements lay typically 10% from the measured ones, and within 25% four times in five, though small ones can be far off."}, "notes": ["The gradients are for atoms at rest. Vzz is the tensor's principal value of largest size. A coupling is the size of eQVzz/h, for the isotope's tabulated quadrupole moment Q (Stone, IAEA, INDC(NDS)-0833, 2021). A site's number counts its element's sites in the structure's order.", "Spin–orbit coupling is left out, which can move the gradients at and beside Sn. In our tests it moved some heavy elements' by next to nothing, and Bi's in Bi₂Se₃ by over half."], "caution": "Some of these results are doubtful; see the notes after them.", "values": {"sites": {"Mg1": {"Vzz_1e21_V_per_m2": 0.0}, "Mg2": {"Vzz_1e21_V_per_m2": -0.19, "asymmetry": 0.0, "isotope": "25Mg", "quadrupole_coupling_size_MHz": 0.93, "highest_NQR_line_MHz": 0.279}, "Mg3": {"Vzz_1e21_V_per_m2": -0.11, "asymmetry": 0.35, "isotope": "25Mg", "quadrupole_coupling_size_MHz": 0.533, "highest_NQR_line_MHz": 0.156}, "Al": {"Vzz_1e21_V_per_m2": -0.41, "asymmetry": 0.0, "Vzz_axis": "along c", "isotope": "27Al", "quadrupole_coupling_size_MHz": 1.47, "highest_NQR_line_MHz": 0.44}, "Sn": {"Vzz_1e21_V_per_m2": 3.13, "asymmetry": 0.0}}}, "structure": {"cell": {"a": 4.409, "c": 8.838}, "sites": [["Mg", "1a", 0, 0, 0], ["Mg", "1b", 0, 0, 0.5], ["Mg", "4i", 0, 0.5, 0.2417], ["Al", "1c", 0.5, 0.5, 0], ["Sn", "1d", 0.5, 0.5, 0.5]], "relaxed_in": "r²SCAN", "starting_structure": "a calculated one from the Alexandria database"}, "ground_state": {"method": "r²SCAN", "program": "dft", "energy_above_hull_meV_per_atom": 37, "magnetic_order": "none"}, "notes_on_the_results": {"notes": ["By Löwdin's projections, Al's p orbital along the axis of Vzz holds 1.21 electrons, and the two across it 1.17 each on average. These counts move charge from anions to cations, so they compare only between sites with like neighbours, and to about 0.03 electron. In our tests an imbalance of under 0.2 electron followed the gradient poorly.", "At Mg1, Vzz is under 0.005 in size, and is counted as zero.", "At Mg2, Mg3 and Sn, a coarser mesh of k-points may change the gradient by up to a quarter, or by 0.04 × 10²¹ V/m² where it is small.", "The remaining notes are on the crystal's structure and ground state.", "Learned potentials relaxed some other structures of this formula and put them higher, and DFT didn't calculate them, so one may still be lower."]}, "run_times": {"this_property": ["r²SCAN single point with electric field gradients (8 atoms, 2,366 k-points): 10 s on 16 vCPUs (AMD EPYC).", "r²SCAN single point with electric field gradients (8 atoms, 1,000 k-points): 17 s on 4 vCPUs (AMD EPYC).", "r²SCAN single point (8 atoms, 512 k-points): 13 s on 4 vCPUs (AMD EPYC).", "Together these used 4.7 vCPU-minutes."]}}